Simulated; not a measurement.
{"formula": "Cs2NaBiF6", "space_group": "Fm-3m", "property": "spin–orbit splittings at the band edges", "method": {"name": "r²SCAN with spin–orbit coupling", "program": "dft", "known_error": "In our tests on 11 semiconductors with no atom heavier than tellurium, r²SCAN's split-off energies were typically 5% under the measured ones (in Carrier and Wei, arXiv:cond-mat/0403409), while its gaps are usually too narrow, and its spin splittings have had only one test against measurement (Sakano et al., arXiv:1205.3005)."}, "notes": ["The bands, and so the gap, were made self-consistent with spin–orbit coupling, with no atom moved.", "The crystal has an inversion, which with time reversal keeps every level twofold, so no band's spins are split.", "The remaining notes are on the crystal's structure and ground state.", "Without spin–orbit coupling, the gap in r²SCAN of a compound of Pb, Bi or Po can be far wider than the real one, as it is in PbTe and Bi₂Te₃.", "With spin–orbit coupling a gap in r²SCAN is usually too narrow, so it needn't be nearer the real one than the gap without."], "values": {"r²SCAN_gap_without_the_coupling_eV": 5.56, "r²SCAN_gap_with_the_coupling_eV": 4.33, "valence_top_at": "W", "conduction_bottom_at": "Γ", "valence_spin_splitting_meV": 0, "valence_spin_splitting_coefficient_α_eV_Å": 0, "conduction_split_off_energy_eV": 1.61, "conduction_spin_splitting_meV": 0, "conduction_spin_splitting_coefficient_α_eV_Å": 0}, "structure": {"cell": {"a": 9.154}, "sites": [["Cs", "8c", 0.25, 0.25, 0.25], ["Na", "4a", 0, 0, 0], ["Bi", "4b", 0.5, 0.5, 0.5], ["F", "24e", 0.2524, 0, 0]], "relaxed_in": "r²SCAN", "starting_structure": "a measured one from the Crystallography Open Database"}, "ground_state": {"method": "r²SCAN", "program": "dft", "energy_above_hull_meV_per_atom": 0, "magnetic_order": "none"}, "notes_on_the_results": {"notes": ["Without the coupling, the conduction edge at Γ is a threefold level. With it, the edge there is twofold, counting spins, and a fourfold level lies 1.61 eV higher, which is the split-off energy.", "Without the coupling, the valence edge isn't a threefold level that lies clear of the other bands, so it gets no split-off energy."]}, "run_times": {"this_property": ["r²SCAN+SOC single point with band energies (10 atoms, 4×4×4 k-mesh, with a search for the band edges over many further k-points): 7 s on 16 vCPUs (AMD EPYC)."]}}